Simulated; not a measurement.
{"material": "amorphous Hf₄₈La₂₉Al₂₃ oxide", "nominal_atomic_percent": {"Al": 8.39, "Hf": 17.52, "La": 10.58, "O": 63.5}, "how_its_cells_were_made": "The learned potential PET-MAD-S 1.6 cooled 6 melts of about 99 atoms (starting temperature 4000 to 4500 K) at 88 to 99 K/ps, with its pressure corrected to DFT's, to 45% of their starting temperature, and then to 300 K in a few ps. VASP, in r²SCAN+rVV10 without spin, then relaxed each glass's atoms and volume at 0 K. Springs kept the hot anions from pairing. So fast a quench leaves more disorder than a real glass has, and the composition may really crystallise or unmix.", "cell": "Number 6 of 6. One cell's values scatter about the glass's.", "atoms_in_the_cell": {"Al": 8, "Hf": 17, "La": 10, "O": 61}, "structure": {"method": "A learned potential's quench, last relaxed in r²SCAN+rVV10 by our DFT code.", "cubic_cell_side_angstrom": 11.008, "positions_angstrom": {"Al": [[5.22, 2.77, 4.69], [8.6, 7.11, 3.92], [2.35, 3.35, 4.38], [8.77, 0.64, 1.32], [3.54, 5.68, 4.52], [7.48, 8.98, 1.94], [10.79, 8.7, 5.23], [0.51, 8.94, 9.37]], "Hf": [[2.44, 9.0, 4.12], [8.26, 4.41, 9.03], [3.45, 3.7, 7.45], [8.44, 7.96, 9.63], [5.28, 3.15, 10.27], [5.48, 7.97, 4.78], [6.67, 9.52, 7.41], [8.33, 3.63, 3.45], [8.29, 5.76, 1.09], [1.19, 0.03, 6.5], [4.92, 5.28, 2.09], [5.6, 6.42, 9.64], [6.15, 10.59, 10.44], [8.17, 6.09, 6.54], [4.4, 0.03, 5.68], [6.85, 2.11, 7.2], [0.91, 2.28, 1.36]], "La": [[3.13, 7.96, 0.43], [8.61, 0.63, 4.66], [0.03, 9.18, 1.47], [10.91, 3.6, 6.55], [0.67, 5.66, 2.54], [2.81, 0.36, 9.59], [4.17, 0.27, 2.02], [2.69, 7.11, 7.29], [9.66, 0.8, 8.97], [0.48, 5.35, 9.82]], "O": [[3.92, 7.32, 9.22], [5.29, 6.15, 4.02], [0.93, 7.04, 0.75], [4.81, 9.13, 6.54], [9.73, 5.53, 7.6], [7.04, 2.69, 9.12], [10.0, 9.0, 10.26], [1.34, 8.83, 6.09], [6.87, 7.68, 6.22], [7.39, 6.42, 8.53], [4.22, 9.96, 10.67], [9.9, 3.3, 9.2], [4.92, 2.32, 6.43], [6.96, 4.89, 2.34], [6.25, 0.24, 8.44], [3.38, 7.44, 4.96], [6.18, 10.0, 1.44], [6.45, 8.68, 9.39], [6.95, 2.79, 4.79], [6.56, 11.01, 5.9], [5.16, 6.59, 0.6], [7.76, 7.81, 0.59], [3.73, 2.53, 9.11], [3.95, 5.27, 6.29], [9.73, 2.86, 4.62], [1.55, 9.55, 10.62], [2.44, 10.89, 4.79], [9.52, 4.39, 1.91], [5.33, 1.3, 0.03], [8.84, 10.11, 2.27], [1.06, 4.09, 0.68], [0.56, 8.24, 3.68], [2.4, 1.28, 0.72], [2.28, 2.75, 6.0], [6.94, 4.81, 10.63], [1.4, 2.56, 3.2], [4.56, 9.6, 4.0], [3.09, 0.16, 7.24], [8.64, 1.4, 6.96], [10.51, 10.45, 5.28], [0.33, 1.58, 7.37], [0.57, 10.32, 8.31], [1.79, 4.7, 7.96], [8.08, 0.23, 10.77], [7.54, 4.16, 7.09], [10.46, 0.95, 0.88], [4.51, 3.74, 0.97], [4.89, 4.74, 8.87], [8.57, 9.17, 7.97], [1.77, 5.02, 4.61], [7.19, 8.15, 3.5], [2.46, 9.48, 2.19], [4.7, 1.26, 4.03], [8.36, 5.47, 4.6], [3.14, 6.11, 2.58], [9.42, 6.99, 2.41], [0.93, 7.4, 8.76], [8.2, 1.8, 2.5], [9.23, 6.02, 10.27], [9.45, 7.63, 5.39], [4.05, 3.87, 3.94]]}}, "density": {"method": "The volume that VASP's r²SCAN+rVV10 gave after the learned potential's quench.", "known_error": "It was 4% from the measured density (root mean square) in 45 oxide glasses and dense films.", "g_per_cm3": 6.99}, "thermal_conductivity": {"method": "Calculated by the harmonic theory of Allen and Feldman, in r²SCAN+rVV10 without spin, by our plane-wave PAW DFT code. That relaxed the cell's atoms again at its volume, to 0.003 eV/Å, and found its force constants by perturbation theory, at 500 eV and Γ. They were interpolated to 4×4×4 wavevectors, with the long-ranged forces of the Born charges. A mode's diffusivity sums its couplings to the others by the heat flux, and we gave that sum's delta function a Gaussian's standard deviation of 1.1 meV, which is four spacings of the lower half of the modes. The modes have Bose–Einstein statistics, and the structure is frozen at every temperature. Anharmonicity, the long free paths of sound waves, any electrons' heat and a film's interfaces are left out.", "known_error": "It usually reads low, and it failed its check on films. For about 55 bulk oxide glasses at room temperature, it gave a median 0.8 of the measured value, and 0.65 to 1.1 for eight in ten. About a quarter of those were measured as diffusivities, which we multiplied by our own heat capacities. For 19 oxide and nitride films the median was 0.8 too, but that range was 0.5 to 1.6, and it predicted the changes between one laboratory's films no better than assuming none. In–Zn and In–Ga–Zn oxides read 0.45 to 0.75, and no oxide of Hf or Zr could be checked. Other temperatures are nearly unchecked, and the cold values can be much lower still, as Si₃N₄'s was at 100 K.", "at_300_k_w_per_m_k": 0.723, "along_x_y_and_z_at_300_k_w_per_m_k": [0.696, 0.736, 0.737], "by_temperature_w_per_m_k": {"100 K": 0.366, "150 K": 0.499, "200 K": 0.599, "250 K": 0.671, "300 K": 0.723, "400 K": 0.788, "500 K": 0.824, "600 K": 0.845}}, "dielectric_response": {"method": "Perturbation theory in r²SCAN+rVV10 by our DFT code, on a shifted 2×2×2 mesh, with the ions' part from the harmonic modes at Γ. One soft mode can dominate that part in a cell.", "known_error": "These weren't themselves checked against measurements. In 356 oxide cells both constants were a median 2% above those of a method in VASP, whose static constant erred by about 25% against measured oxides. That one was 1.6 to 1.8 times too high for five of nine films with much La or Zr, and only 0.4 to 0.6 of the four highest measured constants, those of Nb₂O₅, SrTa₂O₆, LaLuO₃ and a bismuth borate.", "electronic_dielectric_constant": 3.83, "static_dielectric_constant": 20.7, "mean_born_charges_e": {"Al": 2.81, "Hf": 4.67, "La": 4.14, "O": -2.35}}, "run_times": ["r²SCAN+rVV10 relaxation, perturbation theory with a field and Allen–Feldman sums in our DFT code (96 atoms): 756 s on 16 vCPUs (AMD EPYC)."]}